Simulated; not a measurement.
{"formula": "Y3Ru3Al", "space_group": "Cmcm", "property": "plasma frequency and Fermi velocity", "method": {"name": "r²SCAN", "program": "The DFT code and BoltzTraP2 26.3.1", "known_error": "In our tests on 28 metals, its plasma frequencies missed the measured ones by 13% in the median and were mostly too high, most of all in the magnets Fe and FeSn, at 1.7 and 2.6 times the measured."}, "notes": ["BoltzTraP2 interpolated the bands from 949 irreducible k-points. The sums over the Fermi surface are at 300 K, without spin–orbit coupling. The plasma frequency is Drude's, unscreened. All electrons are taken to have one mean free path λ, which isn't calculated. Correlations that make electrons heavier are left out."], "values": {"plasma_frequency_eV": 2.53, "rms_fermi_velocity_1e5_m_per_s": 2.77, "resistivity_times_mean_free_path_1e-16_ohm_m2": 23.7, "lowest_plasma_frequency_eV": 2.46, "highest_plasma_frequency_eV": 2.63, "resistivity_times_mean_free_path_along_best_axis_1e-16_ohm_m2": 20.5, "resistivity_times_mean_free_path_along_worst_axis_1e-16_ohm_m2": 25.7}, "structure": {"cell": {"a": 4.173, "b": 10.381, "c": 13.365}, "sites": [["Y", "4c", 0, 0.0096, 0.25], ["Y", "8f", 0, 0.2976, 0.1052], ["Ru", "4c", 0, 0.7132, 0.25], ["Ru", "8f", 0, 0.4148, 0.5939], ["Al", "4a", 0, 0, 0]], "relaxed_in": "r²SCAN", "starting_structure": "a calculated one from the Alexandria database"}, "ground_state": {"method": "r²SCAN", "program": "dft", "energy_above_hull_meV_per_atom": 3, "magnetic_order": "none"}, "notes_on_the_results": {"notes": ["The plasma frequency is 2.63 eV along a, 2.50 along c and 2.46 along b, with a root mean square of 2.53. On their own k-mesh, these sums have 0.66 states per eV and atom at the Fermi level.", "The resistivity times λ is 20.5 × 10⁻¹⁶ Ω m² along c, 25.7 along a and 25.7 along b, with a harmonic mean of 23.7."]}, "run_times": {"this_property": ["r²SCAN single point with band energies, 7 runs (14 atoms, 160 k-points): from 11 s (bands at 60 k-points) to 37 s (bands at 949 k-points) on 16 vCPUs (AMD EPYC), summing to 2.8 min.", "BoltzTraP2, band interpolation and Boltzmann transport, 4 runs (14 atoms): from 2 s (11 bands, 350 irreducible k-points) to 6 s (11 bands, 949 irreducible k-points) on 4 vCPUs (AMD EPYC), summing to 14 s.", "Together these used 46 vCPU-minutes."]}}